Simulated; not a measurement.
{"formula": "BeO", "space_group": "P6_3mc", "property": "sound speeds, the Debye temperature, and rough estimates of the thermal conductivity", "method": {"name": "Christoffel's equation for sound, starting from the crystal as relaxed in r²SCAN+D3", "program": "dft", "run_in": "r²SCAN+D3", "by_quantity": ["Debye temperature, longitudinal speed of sound, transverse speed of sound: r²SCAN+D3, from the elastic constants"], "in_general": "The elastic constants, from strained cells in the ground state's own method, give the speeds and the Debye temperature. Cahill's model gives the conductivity of a glass, and Slack's formula a rough one for the crystal, with no scattering calculated and the anharmonicity guessed from Poisson's ratio. In our test on 51 measured crystals, with r²SCAN's elastic constants, Slack's was typically off by a factor of 2.6, either way. The ground state's own program gives the stresses. Our own scripts fit the elastic constants to them, and apply the published formulas."}, "values": {"longitudinal_sound_speed_of_a_polycrystal_in_km/s": 12.19, "shear_sound_speed_of_a_polycrystal_in_km/s": 7.43, "Debye_mean_of_the_sound_speeds_in_km/s": 8.2, "highest_sound_speed_in_any_direction_in_km/s": 12.92, "lowest_sound_speed_in_any_direction_in_km/s": 7.01, "acoustic_impedance_of_a_polycrystal_in_MRayl": 37.4, "Debye_temperature_from_the_elastic_constants_in_K": 1290, "least_lattice_thermal_conductivity_at_300_K_by_Cahill's_model_in_W/(m_K)": 1.96, "lattice_thermal_conductivity_at_300_K_by_Slack's_formula_in_W/(m_K)": 130.2}, "structure": {"cell": {"a": 2.681, "c": 4.354}, "sites": [["Be", "2b", "1/3", "2/3", 0], ["O", "2b", "1/3", "2/3", 0.3776]], "relaxed_in": "r²SCAN+D3", "starting_structure": "a measured one from the Crystallography Open Database"}, "notes_on_the_results": {"notes": ["Sound, from the elastic constants by the DFT code's r²SCAN+D3: in a polycrystal 12.19 km/s lengthwise and 7.43 in shear, from a bulk modulus of 230 GPa, a shear modulus of 169 GPa and a density of 3.07 g/cm³. Its acoustic impedance is 37.4 MRayl.", "The three waves' speeds in km/s are 12.39, 7.46 and 7.01 along a; 12.92, 7.01 and 7.01 along c. Over all directions they range from 7.01 to 12.92.", "Debye temperature: 1290 K, from a mean speed of 8.20 km/s, which is over the single crystal's directions and weights the slowest waves most.", "Cahill's model gives 1.96 W/(m K) at 300 K for the conductivity that its lattice would have as a glass, which is roughly the least that it could have.", "Slack's formula gives 130 W/(m K) at 300 K, for 4 atoms in the primitive cell and a Grüneisen parameter of 1.30, which is only guessed from Poisson's ratio, 0.20. No scattering of phonons was calculated."]}, "run_times": {"this_calculation": ["r²SCAN+D3 relaxation in a fixed cell for the elastic constants, 4 runs (4 atoms, 847 k-points): from 3 s (3 steps) to 10 s (4 steps) on 4 vCPUs (Intel Xeon), summing to 27 s."]}}